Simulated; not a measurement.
{"formula": "C11H8ClN5O7", "space_group": "P-1", "property": "band gap", "method": {"name": "HSE06, without phonons or spin–orbit coupling, but for the values that name the coupling", "program": "dft", "known_error": ""}, "notes": ["Coordinates of k are in the reciprocal axes of the conventional cell."], "values": {"band_gap_eV": 2.47, "gap_type": "direct", "valence_top_at": "zone-boundary point k = (0, 0, 0.5)", "conduction_bottom_at": "zone-boundary point k = (0, 0, 0.5)", "least_direct_gap_eV": 2.47, "band_gap_with_spin_orbit_eV": 2.47}, "structure": {"cell": {"a": 6.996, "b": 8.116, "c": 12.019, "alpha": 96.36, "beta": 106.28, "gamma": 92.51}, "sites": [["C", "2i", 0.0277, 0.3782, 0.1217], ["C", "2i", 0.0351, 0.8178, 0.0496], ["C", "2i", 0.1044, 0.2631, 0.0524], ["C", "2i", 0.2335, 0.7845, 0.0787], ["C", "2i", 0.243, 0.995, 0.5702], ["C", "2i", 0.2527, 0.0755, 0.678], ["C", "2i", 0.2728, 0.0906, 0.4861], ["C", "2i", 0.2773, 0.2547, 0.7106], ["C", "2i", 0.2977, 0.6683, 0.0072], ["C", "2i", 0.2983, 0.2621, 0.5077], ["C", "2i", 0.2972, 0.3427, 0.6148], ["H", "2i", 0.0159, 0.0915, 0.8943], ["H", "2i", 0.2127, 0.4996, 0.8574], ["H", "2i", 0.2229, 0.8604, 0.5527], ["H", "2i", 0.318, 0.3331, 0.4405], ["H", "2i", 0.3376, 0.849, 0.1571], ["H", "2i", 0.3417, 0.1405, 0.0338], ["H", "2i", 0.3877, 0.27, 0.1628], ["H", "2i", 0.4503, 0.6357, 0.0238], ["O", "2i", 0.0928, 0.8622, 0.7355], ["O", "2i", 0.2207, 0.8603, 0.3496], ["O", "2i", 0.2713, 0.3183, 0.8088], ["O", "2i", 0.3068, 0.5906, 0.5397], ["O", "2i", 0.3312, 0.0925, 0.3075], ["O", "2i", 0.35, 0.5999, 0.7258], ["O", "2i", 0.346, 0.0011, 0.864], ["N", "2i", 0.1648, 0.5911, 0.9103], ["N", "2i", 0.2291, 0.9725, 0.7651], ["N", "2i", 0.275, 0.0097, 0.374], ["N", "2i", 0.3004, 0.2369, 0.0801], ["N", "2i", 0.3188, 0.5217, 0.6277], ["Cl", "2i", 0.1719, 0.4849, 0.2502]], "relaxed_in": "r²SCAN+rVV10", "starting_structure": "a measured one from the Crystallography Open Database"}, "ground_state": {"method": "r²SCAN+rVV10", "program": "dft", "energy_above_hull_meV_per_atom": 513, "band_gap_eV": 1.68, "magnetic_order": "none"}, "notes_on_the_results": {"notes": ["The conduction bands are as low at Γ, to within 0.01 eV.", "Spin–orbit coupling doesn't change the gap in r²SCAN on this structure, and so is taken not to change HSE06's.", "The remaining notes are on the crystal's structure and ground state.", "Its volume ends 6% smaller than in the measured structure from which it began. The calculation leaves out thermal and zero-point expansion."]}, "run_times": {"this_property": ["HSE06 single point with band energies (64 atoms, 18 k-points, bands at 6 k-points): 66 s on 32 vCPUs (Intel Xeon).", "r²SCAN single point, 2 runs (64 atoms): 6 s (18 k-points) and 17 s (72 k-points) on 16 vCPUs (AMD EPYC).", "r²SCAN single point with band energies, 2 runs (64 atoms, 18 k-points): 15 s (bands at 30 k-points) and 34 s (bands at 95 k-points) on 16 vCPUs (AMD EPYC).", "r²SCAN+SOC single point with band energies (64 atoms, 18 k-points, with a search for the band edges over many further k-points): 26 s on 16 vCPUs (AMD EPYC).", "Together these used 61 vCPU-minutes.", "Of these, the runs added for a study of the band edges with spin–orbit coupling (methods run: r²SCAN, r²SCAN+SOC) used 26 vCPU-minutes.", "A calculation may also rest on runs that weren't added for it."]}}